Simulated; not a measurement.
{"formula": "Zn2Sn2Sb3P", "space_group": "C2", "property": "surface energy and band edges", "of": {"face": "(1 1 0)", "terminations": ["Zn, with Sb at 0.51 Å beneath it as cut", "Sb, with Sn at 0.93 Å beneath it as cut"]}, "method": {"name": "r²SCAN+rVV10 on a slab", "program": "dft"}, "notes": ["The cut breaks 7.2 Zn–Sb (2.62 to 2.66 Å) and 2.4 Sn–Sb (2.80 Å) bonds per nm², for the two new faces together.", "The slab's two sides differ, so its energy and stress are their means, and any pair of numbers is in the order of the terminations.", "The slab is bare and stoichiometric. A learned potential (PET-OMat) chose its cut.", "The values leave out spin–orbit coupling.", "The remaining notes are on the crystal's structure and ground state.", "The ground state's two gaps alone don't show whether spin–orbit coupling has inverted the bands.", "With spin–orbit coupling a gap in r²SCAN+rVV10 is usually too narrow, unless the bands are inverted, so it needn't be nearer the real one than the gap without."], "caution": "Some of these results are doubtful; see the notes after them.", "structure": {"cell": {"a": 13.663, "b": 6.126, "c": 6.108, "beta": 116.38}, "sites": [["Zn", "4c", 0.1148, 0, 0.8399], ["Sn", "4c", 0.1212, 0.4611, 0.3856], ["Sb", "2a", 0, 0.7525, 0], ["Sb", "4c", 0.2494, 0.7282, 0.7824], ["P", "2b", 0, 0.2131, 0.5]], "relaxed_in": "r²SCAN+rVV10", "starting_structure": "a calculated one from the Open Quantum Materials Database", "slab": {"atoms": 32, "thickness_A": 21.9, "surface_cell": {"a": 6.11, "b": 7.49, "gamma": 113.9}}}, "values": {"mean_surface_energy_J_per_m2": null, "ionisation_energy_eV": null, "electron_affinity_eV": null}, "ground_state": {"method": "r²SCAN+rVV10", "program": "dft", "energy_above_hull_meV_per_atom": 21, "magnetic_order": "none"}, "notes_on_the_results": {"notes": ["As cut, the slab seems to have an electric field inside, from a polar cut or from charge that passes between its sides, and it wasn't relaxed. Another termination of this face needn't have one. Such a field tilts a slab's levels, and makes its energy depend on its thickness. So its figures are unreliable, and none is given as a value.", "The remaining notes are on the crystal's structure and ground state.", "In r²SCAN+rVV10, a gap as narrow as this crystal's is often half the real one, or less."], "on_the_method": {"known_error": "None applies, since it gives no value."}}, "run_times": {"this_property": ["The learned potential PET-OMat, first guess at the structure, which DFT may not use (8 atoms): 12 s on 4 vCPUs (Intel Xeon).", "The learned potential PET-OMat, screening and relaxations of candidate slabs, 4 runs (at most 128 atoms): from 47 s (1 face) to 3.1 min (15 faces) on 16 vCPUs, summing to 5.6 min.", "r²SCAN+rVV10 single point, 31 runs: from 19 s (16 atoms, 105 k-points) to 6.6 min (64 atoms, 40 k-points, cell with vacuum) on 16 vCPUs (AMD EPYC), summing to 53 min.", "r²SCAN+rVV10 single point, 2 runs (8 atoms, 140 k-points): 41 to 42 s each on 4 vCPUs (AMD EPYC).", "r²SCAN+rVV10 relaxation in a fixed cell, 12 runs (cell with vacuum): from 42 s (24 atoms, 12 k-points, 6 steps) to 4.8 min (64 atoms, 18 k-points, 7 steps) on 16 vCPUs (AMD EPYC), summing to 26 min.", "HSE06 single point with band energies (8 atoms, 75 k-points, bands at 2 k-points): 33 s on 16 vCPUs (AMD EPYC).", "r²SCAN+rVV10 single point with band energies (8 atoms, 75 k-points, bands at 1 k-point): 17 s on 4 vCPUs (AMD EPYC).", "r²SCAN+rVV10 single point with band energies, 3 runs (64 atoms, cell with vacuum): from 2.5 min (15 k-points, bands at 14 k-points) to 3.5 min (12 k-points, bands at 17 k-points) on 16 vCPUs (AMD EPYC), summing to 9.2 min.", "HSE06 single point, 2 runs (cell with vacuum): 15 min (24 atoms, 12 k-points) and 74 min (48 atoms, 6 k-points) on 16 vCPUs (AMD EPYC).", "HSE06 single point, 3 runs (48 atoms, cell with vacuum): from 39 min (6 k-points) to 62 min (8 k-points) on 32 vCPUs (AMD EPYC), summing to 2.6 h.", "Together these used 131 vCPU-hours.", "These runs were for 6 cuts of its faces together."]}}